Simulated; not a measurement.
{"step": "SiH3N(CH3)2* → N(CH3)2* + SiH3*", "covered_by": "N(CH3)2*, 4 in the cell, or 3.4 a nm²", "face": "CoSi(100)", "about": "Part of a network of reactions for the thermal atomic layer deposition of CoSi on itself. The slab was cut from the crystal at rev-vdW-DF2's lattice (a = 4.419 Å), and is 7.5 Å thick, with its lowest 50% of atoms held and Co and Si outermost. In rev-vdW-DF2 it had the lowest surface energy, by only 1 to 3%, of 29 endings of 6 low-index faces that aren't polar, each in its smallest cell, at chemical potentials midway between those of the film's equilibria with its two neighbouring solids. In rev-vdW-DF2's tests of this slab with Cl, CO and an adatom, a finer k-mesh than the energies' moved an energy of adsorption by up to 0.008 eV (0.5%), a wider cell (where the site was the same) by 0.005 eV (0.3%), and more held layers by 0.01 eV (0.7%), where the percentages are of those energies' mean size. The clean slab has no moment in rev-vdW-DF2, but r²SCAN+rVV10 has a magnetic state that is 20 meV an atom lower, which isn't used.", "method": "Plane-wave PAW DFT in our DFT code. rev-vdW-DF2 made the structures and vibrations, from starts that learned potentials proposed, and r²SCAN+rVV10, optB88-vdW and RPBE are single points on those structures. optB88-vdW is close kin to rev-vdW-DF2, so their agreement shows little. RPBE has no dispersion, so it binds large fragments too weakly, to the slab and to each other. A star marks what is adsorbed. Energies are electronic, with no zero-point energy unless they say so. PET-MAD ran with D3 dispersion. The slab is Co48Si48, with its lowest 48 atoms held, in a cell of 1.17 nm² by 25 Å, with a dipole correction. Its k-mesh is 2×2 shifted for structures and 3×3 for energies, which are extrapolated from a Gaussian smearing of 0.2 eV. Each energy had a search for lower electronic states. rev-vdW-DF2's also tested for a magnet, and the other methods have spin only where it found one. In a bond or a structure the slab's atoms are marked (s) and the layer's (l), and z is from the slab's highest atom under the layer alone. Atoms count as bonded within 1.22 times the sum of their covalent radii plus 0.1 Å, and hollows of different stacking aren't told apart. Wavenumbers are with the slab held still, so by the reduced mass the stretch of a bond to one of its atoms is too low, by up to about half where that atom is much the lighter. The layer is held still too, so the stretch of a heavy atom's bond to one of its light atoms can be several times too low. The layer's copies are spectators, and whatever the equation names is added to them. Every structure has that same count, which stay whole on the slab but are arranged anew, and its energy is taken against the layer alone, as its own search arranged it, which needn't be the lowest way. What is added can squeeze the spectators into the rest of a small cell, which can cost more than on a wide face at this coverage. Only a metal atom that is added, bare or in a complex, may bond to spectators, and not if one of its ligands is their like. Any other bond to one counts as another species, and so as another step. Whether such a layer would form, or last at a process's temperature, isn't tested here. Each reactant and product is at its lowest found, in a cell of its own with the whole layer. But SiH3N(CH3)2* was sought by landing the free molecule, so a lower form may lie behind a barrier. A path may pass through such a form, and the values still count from the given one.", "the_layer_alone_in_rev-vdW-DF2": {"copies_by_their_bonds": {"N to 1 Co and 1 Si": 4}}, "search": "The learned potential PET-MAD began 18 scans and 40 guesses with the bonds half made, tried tops in 64 further arrangements of the spectators, and refined the lowest. DFT tried 3 of its lowest paths, and a lower one may exist. Moves between sites, of the spectators too, are taken to be faster than the step.", "known_errors": ["Against 15 barriers of small molecules on Ru, Rh, Ir and NiAl, derived from measurements (three are those of functionals that match molecular beams, one of them RPBE), the mean absolute error was 0.41 eV (46% of the mean size) in rev-vdW-DF2, 0.50 (55%) in r²SCAN+rVV10, 0.35 (39%) in optB88-vdW and 0.16 (18%) in RPBE. On average rev-vdW-DF2 put the 7 from the gas 0.56 eV (77%) too low, the 5 splittings on the surface 0.29 eV (31%) too low and the 3 recombinations 0.28 eV (22%) too high. In rev-vdW-DF2, 29 differences between them of over 0.2 eV (0.87 on average) were 58% off, and 86% had the right sign. So rev-vdW-DF2 missed our pass mark (0.2 eV and 25%, with differences under 50% off and 85% right in sign). RPBE met it. Trends between faces are barely tested. No measured case had a halogen, a precursor or a large ligand, or was on Mo or a silicide.", "That check is of clean faces. Among spectators only two values were checked, water's binding among O on Ru and CO's barrier to burning among O on Rh (with 0.44 of a layer, against the measured 0.5), and the mean absolute error was 0.18 eV (20% of the mean size) in rev-vdW-DF2, 0.33 (37%) in r²SCAN+rVV10, 0.18 (21%) in optB88-vdW and 0.27 (30%) in RPBE. These are too few for a pass.", "A lower arrangement may exist. A fragment that is no step's reactant has seldom had such a start.", "Of 161 random states and tops on covered faces, a search twice as long from another seed found one lower by over 0.1 eV for 29 (18%), by 1.12 eV at most, and only a higher one for 25. It found one for 1 of the 2 that had none.", "In 14 random cases with no spin in the narrower cells, VASP's r²SCAN+rVV10 gave the saddles' heights over their two ends within 0.008 eV of this program's on average (1.0% of their mean size), and 0.04 eV at worst."], "outcome": "The top is a saddle that was converged on DFT's forces, with a negative curvature along its mode. DFT relaxations from its two sides gave the structures before and after it. Those could stop at 0.05 eV/Å, so either may be a shelf and no true minimum.", "top_above_the_reactants_eV": {"covered": {"rev-vdW-DF2": 1.45, "r²SCAN+rVV10": 1.49, "optB88-vdW": 1.51, "RPBE": 1.6, "range": "0.15 eV, 10% of their mean size (0.06 eV without RPBE)"}, "clean": {"r²SCAN+rVV10": 1.12, "RPBE": 1.05}}, "top_above_the_free_molecule_eV": {"covered": {"r²SCAN+rVV10": -0.01, "optB88-vdW": 0.37, "RPBE": 2.34, "signs": "too near zero to tell"}, "clean": {"r²SCAN+rVV10": -1.23, "optB88-vdW": -0.94, "RPBE": 0.24}}, "rise_of_the_top_from_the_clean_face_eV": {"r²SCAN+rVV10": 1.22, "optB88-vdW": 1.31, "RPBE": 2.1, "signs": "agree"}, "entrance": "PET-MAD pressed the molecule through the layer onto the slab and lifted it off in several ways, and DFT relaxed only the highest point of the lowest one or two, with the height of its centre held and springs that keep its bonds from stretching far, which can raise it. A point whose layer then moved by over 0.8 Å is passed over, so the easiest way in may be lower. It lay 3.6 Å from the slab, and at -0.29 eV against the free molecule in rev-vdW-DF2. So no clear barrier over the gas was seen, but the potential may hide one further in. The layer moved by up to 0.3 Å in that relaxation, so a point further in may lie higher.", "rates": {"about": "By transition-state theory, at kT/h over the highest in free energy of the top and the two sides, with no tunnelling, diffusion or count of equivalent paths. Where two fragments meet, a constant is per site, and is to be multiplied by both coverages. The adsorbate's atoms vibrate harmonically on a rigid slab, with imaginary modes and those under 50 cm⁻¹ raised to that, which understates the entropy of what is loosely bound. They leave out the layer's own vibrations and the entropy of its arrangements. The products apart have no energy here, so no rise to them is counted.", "°C": [200, 300, 400], "forward": {"rev-vdW-DF2_zero_point_change_to_the_top_eV": -0.02, "rev-vdW-DF2_prefactor_over_the_top_at_300_°C_per_s": "4.4e+12", "log10_rate_constant_per_s": {"rev-vdW-DF2": [-2.6, 0.0, 1.9], "r²SCAN+rVV10": [-3.0, -0.3, 1.7], "optB88-vdW": [-3.2, -0.4, 1.5], "RPBE": [-4.2, -1.2, 0.8], "range": [1.6, 1.2, 1.1], "range_without_RPBE": [0.6, 0.4, 0.4]}}, "from_the_gas": {"about": "Of an ideal gas that is trapped at every collision, and then either leaves or takes this step, on 15 sites a nm². It assumes a free way to where the path begins, which may be a ready hole in the layer, so the real chance may be orders of magnitude lower.", "collisions_per_site_and_s_at_10_Pa": [9300.0, 8500.0, 7800.0], "log10_chance_per_collision_if_the_way_in_is_free": {"rev-vdW-DF2": [-10.3, -9.6, -9.1], "r²SCAN+rVV10": [-7.2, -7.0, -6.9], "optB88-vdW": [-11.2, -10.3, -9.7], "RPBE": [-32.2, -27.7, -24.5], "range": [25.0, 20.7, 17.6], "range_without_RPBE": [4.0, 3.3, 2.8]}}}, "in_rev-vdW-DF2": {"apart": {"SiH3N(CH3)2*": "N to 1 Si; Si to 1 Co and 1 Si; H to 1 Co"}, "along_the_path": {"before": {"eV_against_the_top_on_the_structures_mesh": -1.19, "parting_N5–Si10_Å": 1.86, "bonded": "N to 1 Si; Si to 1 Co and 1 Si; H to 1 Co"}, "top": {"eV_against_the_top_on_the_structures_mesh": 0.0, "parting_N5–Si10_Å": 2.58, "bonded": "N to 1 Co and 1 Si; Si to 1 Co and 1 Si; H to 1 Co"}, "after": {"eV_against_the_top_on_the_structures_mesh": -0.14, "parting_N5–Si10_Å": 3.15, "bonded": "N to 1 Co and 1 Si; Si to 1 Co and 2 Si; H to 1 Co"}}, "at_the_top": {"bonds_to_the_slab_Å": {"N5–Si(s)": [2.09], "N5–Co(s)": [2.17], "Si10–Co(s)": [2.18], "Si10–Si(s)": [2.48], "H13–Co(s)": [1.56]}, "own_bonds_Å": {"C1–N5": 1.46, "N5–C6": 1.47, "Si10–H11": 1.49, "Si10–H12": 1.49, "Si10–H13": 1.67}, "bader_charge_e": -0.39, "bader_charges_e": {"C1": 0.31, "N5": -1.18, "C6": 0.32, "Si10": 1.88}, "work_function_eV": {"the_layer_alone": 3.45, "with_it": 3.29}, "wavenumbers_cm-1": "94i 106 150 171 205 228 256 277 315 363 406 459 503 517 591 761 903 945 1032 1072 1113 1133 1164 1202 1378 1399 1423 1425 1441 1458 1760 2130 2193 2885 2890 2952 2978 2983 3042", "to_the_nearest_spectators_Å": ["H7–H(l) 1.85", "H11–H(l) 1.92", "H2–H(l) 2.12"], "structure_Å": "C1 0.00 0.00 2.37; H2 -0.54 0.92 2.63; H3 -0.66 -0.61 1.73; H4 0.23 -0.54 3.31; N5 1.23 0.35 1.67; C6 2.02 1.18 2.58; H7 1.42 2.06 2.85; H8 2.96 1.49 2.11; H9 2.24 0.64 3.53; Si10 2.97 -1.54 1.85; H11 2.12 -2.65 2.36; H12 3.45 -0.84 3.08; H13 4.47 -2.10 1.35; Si(s) 1.82 -0.56 -0.12; Co(s) 0.92 1.50 -0.15; Co(s) 4.00 -1.64 -0.07; H(l) 1.94 3.43 1.73; H(l) 0.22 -2.73 2.07; H(l) -2.42 1.84 2.95"}}, "notes": ["In RPBE the reactant lies above the free molecule at this structure, so barriers and rates from that state mean little there."], "doubts": ["Some of these results are doubtful; see the notes after them."], "notes_on_the_results": {"doubts": ["On PET-MAD 6 of 56 starts of SiH3N(CH3)2* broke up, so it may split where it reaches the slab, as most of those starts put it in a ready hole in the layer. Its state is only the lowest that stayed whole.", "In rev-vdW-DF2 2 of 5 starts of SiH3N(CH3)2* on the clean face didn't stay as they were. The lowest of those became SiH2N(CH3)2* + H*, 0.10 eV below the given state, which may be short-lived.", "On PET-MAD 37 of 112 starts of SiH3N(CH3)2* on the clean face broke up, so it may split as it lands. Its state is only the lowest that stayed whole."]}, "run_times": ["a search for a fragment's layers with the learned potential PET-MAD (168 atoms): 3,840 s on 16 vCPUs (AMD EPYC).", "anneals by molecular dynamics, and relaxations with a learned potential, and not DFT (132 atoms): 106 s on one shared H100.", "relaxations with a learned potential, and not DFT (132 atoms): 1 s on one shared H100.", "rev-vdW-DF2 relaxation of a slab in our DFT code, 4 runs (132 atoms): 97 to 336 s each on 16 vCPUs (AMD EPYC, Intel Xeon).", "rev-vdW-DF2 single point on a slab in our DFT code, with a search for lower electronic states, 3 runs (132 to 145 atoms): 47 to 907 s each on 16 vCPUs (Intel Xeon).", "a search for a fragment's poses with the learned potential PET-MAD (109 atoms): 1,378 s on 16 vCPUs (AMD EPYC).", "a search for a step's saddles with the learned potential PET-MAD, 2 runs (109 to 145 atoms): 2,323 to 2,637 s each on 16 vCPUs (AMD EPYC).", "a search for a fragment's poses among spectators with the learned potential PET-MAD (145 atoms): 1,914 s on 16 vCPUs (Intel Xeon).", "rev-vdW-DF2 search for a saddle and its ends in our DFT code, with the learned potential PET-MAD choosing the steps (145 atoms): 1,593 s on 16 vCPUs (AMD EPYC).", "r²SCAN+rVV10 single point on a slab in our DFT code, with a search for lower electronic states, 2 runs (132 to 145 atoms): 137 to 146 s each on 16 vCPUs (AMD EPYC).", "optB88-vdW single point on a slab in our DFT code, with a search for lower electronic states, 2 runs (132 to 145 atoms): 78 to 103 s each on 16 vCPUs (AMD EPYC, Intel Xeon).", "RPBE single point on a slab in our DFT code, with a search for lower electronic states, 2 runs (132 to 145 atoms): 46 to 57 s each on 16 vCPUs (AMD EPYC).", "rev-vdW-DF2 force constants of an adsorbate by finite differences in our DFT code, 3 runs (145 atoms): 528 to 1,274 s each on 16 vCPUs (Intel Xeon)."]}